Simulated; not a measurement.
{"formula": "Rb2SrNpO4", "space_group": "P2/m", "property": "orbital make-up of the electronic states", "method": {"name": "r²SCAN+U (U = 1 eV on Np), with Löwdin's projections of the states", "program": "dft", "known_error": "We haven't tested it with a U on an f shell, and without a U another choice of orbitals often changes a share by 10 to 60% of itself, and typically moves a centre by 0.1 eV, or by 0.3 for an early metal's d and 0.7 for a metal's p."}, "notes": ["The DFT code projects the states on free atoms' orbitals, made orthogonal by Löwdin's method, and our own script averages over energy, so counts and shares are approximate.", "A shell's centre is the mean energy of the middle 80% of its filled states, over all its element's atoms, and its marks are the means around their 10% and 90% points. Its count includes its share of the bonds, so a formally empty shell has one too.", "What a shell has below the lowest energy that is counted, as in the 2s bands of N, O and F, is left out, so its count can be short.", "Energies are from the valence-band top, and states are counted down to −12 eV, or −17 for Rb 4p. A shell may have gaps between its marks, so its centre is a mean and needn't be a level. Weight in a distant band can pull a mark far out, and the centre too.", "The U lowers the filled states of the shell that it acts on and raises the empty ones, so these figures depend on its size.", "In reality the 5f states of Np are much changed by spin–orbit coupling and by correlation, which are left out, so their figures are only a rough guide.", "The shares of the highest filled and the lowest empty state are means over any states that are degenerate with them. Those within 0.3 eV can differ, since a flatter band nearby can outweigh that state.", "The rest of the states lies in shells that aren't named, such as most elements' outer s, or in no orbital, as between the atoms. Most metals' empty p shells aren't projected on, so their neighbours' counts and shares take in part of that weight.", "The empty d shell of Sr is projected on for the shares, and not for the counts.", "The d shells of Sr and Np are wide enough to take in part of the neighbours' states, so their weight in the filled states can be too high.", "These states are calculated without spin–orbit coupling, which would split Rb 4p.", "The remaining notes are on the crystal's structure and ground state.", "The ground state's moments on neptunium are the spins alone, without the orbital moments that spin–orbit coupling brings. The real moments on neptunium, and their order, may be quite different, or they may vanish.", "With spin–orbit coupling a gap in r²SCAN+U is usually too narrow, so it needn't be nearer the real one than the gap without.", "r²SCAN+U can choose the wrong magnetic order, or give one to a crystal that really has none."], "caution": "The crystal's structure or ground state is in some doubt; see the notes after the results.", "values": {"filled_shells": {"Rb 4p": {"electrons_per_atom": 5.9, "centre_eV": -11.75, "lower_mark_eV": -12.5, "upper_mark_eV": -11.0}, "Np 6d": {"electrons_per_atom": 1.5, "centre_eV": -3.4, "lower_mark_eV": -4.0, "upper_mark_eV": -2.5}, "Np 5f": {"electrons_per_atom": 3.8, "centre_eV": -1.0, "lower_mark_eV": -2.8, "upper_mark_eV": -0.2}, "O 2p": {"electrons_per_atom": 5.0, "centre_eV": -2.72, "lower_mark_eV": -3.7, "upper_mark_eV": -1.9}}, "shares_within_0.3_eV_of_the_valence_band_top_percent": {"Np 5f": 78, "O 2p": 19, "Sr 4d": 1, "the rest": 2}, "shares_within_0.3_eV_of_the_conduction_band_bottom_percent": {"Np 5f": 82, "Sr 4d": 5, "O 2p": 4, "Np 6d": 3, "the rest": 6}, "shares_of_the_highest_filled_state_percent": {"Np 5f": 75, "O 2p": 24, "the rest": 1}, "shares_of_the_lowest_empty_state_percent": {"Np 5f": 75, "Sr 4d": 18, "O 2p": 4, "the rest": 4}, "other_spins_edge_below_the_valence_band_top_eV": 1.59, "other_spins_edge_above_the_conduction_band_bottom_eV": 0.28, "top_and_bottom_have_opposite_spins": false}, "structure": {"cell": {"a": 6.327, "b": 3.639, "c": 6.849, "beta": 108.09}, "sites": [["Rb", "1a", 0, 0, 0], ["Rb", "1e", 0.5, 0.5, 0], ["Sr", "1f", 0, 0.5, 0.5], ["Np", "1g", 0.5, 0, 0.5], ["O", "2m", 0.2653, 0, 0.6784], ["O", "2n", 0.2939, 0.5, 0.3172]], "relaxed_in": "r²SCAN+U (U = 1 eV on Np)", "starting_structure": "a calculated one from the Alexandria database"}, "ground_state": {"method": "r²SCAN+U", "program": "dft", "energy_above_hull_meV_per_atom": 0, "magnetic_order": "ferromagnetic", "kind_of_order_is_decided_in_this_method": false}, "notes_on_the_results": {"notes": ["The highest energy at which Rb 4p holds most of the states is −10.90 eV, and the next band begins 6.60 eV above that.", "The remaining notes are on the crystal's structure and ground state.", "The magnetic order is undecided, since the lowest states are too close to rank with confidence.", "The gap depends on the order: in r²SCAN+U and on the same k-points, another state, with opposed spins and no net moment, has a gap that is 0.14 eV wider.", "The electrons with a U may settle in several states, and this is the lowest that a search found in this cell."]}, "run_times": {"this_property": ["r²SCAN+U single point with density of states, 2 runs (8 atoms, 112 k-points, 1,215-point k-mesh for the density of states, spin-polarised): 49 to 70 s each on 16 vCPUs (Intel Xeon).", "Of these, the runs added for the analysis of the shells (methods run: r²SCAN+U) used 13 vCPU-minutes.", "Of these, the runs added for the analysis of the band edges (methods run: r²SCAN+U) used 19 vCPU-minutes.", "A calculation may also rest on runs that weren't added for it."]}}